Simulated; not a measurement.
{"series": "Exchange of hydroxide, oxide or water for C₂H₅NO₂, to give W(VI) with 2 × glycinate, at a net charge of q", "what_changes": "the net charge q, by protons", "about": "These values are gathered from the members' own records, and the series may have further members that aren't given here. A pair of members is compared in the methods that have both. The methods disagree on it if two put it in opposite orders, each by more than any stated margin, and it's otherwise too close to tell if one is within that margin. Signs are counted likewise. A percentage is null where the mean size is within the margin. Agreement between methods doesn't show that they're right.", "quantities": [{"quantity": "log₁₀ K of exchange, with 12 outer waters", "methods_and_checks": ["Single points in def2-TZVPD and SMD water, with any CCSD(T) in a local approximation (DLPNO) and near its basis limit, on B3LYP-D4's structures and vibrations of the lowest forms that a learned potential proposed, at 25 °C. Any CCSD(T) has ωB97M-V's outer waters. All methods share their arrangements, which scatter by about 6 kJ/mol a solute, so small differences between members may be chance. We found too few measured constants of this sort to check it. As a rough guide, this is the check of our binding constants. Against 553 binding constants that were measured, or follow from measured constants, ωB97M-V's values with 12 outer waters were 2.5 powers of ten off on average (50% of their mean size), with a mean error of +1.8.", "The local approximation can err more for a metal's oxo ions than for other species. On seven such reactions it was within 0.04 eV of canonical CCSD(T) for four, and off by 1.0, 2.2 and 2.3 powers of ten for the rest, the last being for HMnO₄'s pKa with no outer waters, which it puts at −2.0 against the canonical −4.3 (about 50% off)."], "members": [{"member": "q = 0", "note": "[WO₂(C₂H₄NO₂)(OH)(H₂O)] + C₂H₅NO₂ ⇌ [WO₂(C₂H₄NO₂)(C₂H₅NO₂)(OH)] + H₂O.", "ωB97M-V": -2.1, "PBE0-D3(BJ)": -1.8, "r²SCAN-D4": -2.7, "CCSD(T)": -1.8}, {"member": "q = −1", "note": "[WO₂(C₂H₄NO₂)(OH)₂]⁻ + C₂H₅NO₂ ⇌ [WO₃(C₂H₄NO₂)(C₂H₅NO₂)]⁻ + H₂O.", "ωB97M-V": -0.1, "PBE0-D3(BJ)": -0.2, "r²SCAN-D4": -0.4, "CCSD(T)": 0.9}, {"member": "q = −2", "note": "[WO₃(C₂H₄NO₂)(OH)]²⁻ + C₂H₅NO₂ ⇌ [WO₃(C₂H₄NO₂)₂]²⁻ + H₂O.", "ωB97M-V": -0.1, "PBE0-D3(BJ)": -0.7, "r²SCAN-D4": -2.4, "CCSD(T)": 0.7}], "agreement": {"margin": 0.5, "all methods": {"on_each_member's_sign": {"agree": 1, "disagree": 1, "too_close_to_tell": 1}, "on_each_pair's_order": {"agree": 1, "disagree": 0, "too_close_to_tell": 2}}, "PBE0-D3(BJ) against ωB97M-V": {"on_each_member's_sign": {"agree": 1, "disagree": 0, "too_close_to_tell": 2}, "on_each_pair's_order": {"agree": 2, "disagree": 0, "too_close_to_tell": 1}, "mean_difference": -0.133, "mean_absolute_difference_as_percent_of_the_mean_size": 43.5, "mean_absolute_difference_in_changes_between_members_as_percent_of_their_mean_size": 45.0}, "r²SCAN-D4 against ωB97M-V": {"on_each_member's_sign": {"agree": 1, "disagree": 0, "too_close_to_tell": 2}, "on_each_pair's_order": {"agree": 1, "disagree": 0, "too_close_to_tell": 2}, "mean_difference": -1.07, "mean_absolute_difference_as_percent_of_the_mean_size": 139.1, "mean_absolute_difference_in_changes_between_members_as_percent_of_their_mean_size": 100.0}, "CCSD(T) against ωB97M-V": {"on_each_member's_sign": {"agree": 1, "disagree": 0, "too_close_to_tell": 2}, "on_each_pair's_order": {"agree": 2, "disagree": 0, "too_close_to_tell": 1}, "mean_difference": 0.7, "mean_absolute_difference_as_percent_of_the_mean_size": 91.3, "mean_absolute_difference_in_changes_between_members_as_percent_of_their_mean_size": 35.0}}}, {"quantity": "log₁₀ K of exchange, with no outer waters", "methods_and_checks": ["Single points in def2-TZVPD and SMD water, with any CCSD(T) in a local approximation (DLPNO) and near its basis limit, on B3LYP-D4's structures and vibrations of the lowest forms that a learned potential proposed, at 25 °C. Each species' form was chosen by ωB97M-V, allowing for outer waters, and so needn't be its lowest without them, or in another method. We found too few measured constants of this sort to check it. As a rough guide, this is the check of our binding constants. Against 553 binding constants that were measured, or follow from measured constants, ωB97M-V's values with no outer waters were 9.3 powers of ten off on average (185% of their mean size), with a mean error of +9.3.", "The local approximation can err more for a metal's oxo ions than for other species. On seven such reactions it was within 0.04 eV of canonical CCSD(T) for four, and off by 1.0, 2.2 and 2.3 powers of ten for the rest, the last being for HMnO₄'s pKa with no outer waters, which it puts at −2.0 against the canonical −4.3 (about 50% off)."], "members": [{"member": "q = 0", "note": "[WO₂(C₂H₄NO₂)(OH)(H₂O)] + C₂H₅NO₂ ⇌ [WO₂(C₂H₄NO₂)(C₂H₅NO₂)(OH)] + H₂O.", "ωB97M-V": 2.9, "PBE0-D3(BJ)": 2.7, "r²SCAN-D4": 2.7, "LC-ωPBE-D3(BJ)": 3.2, "CCSD(T)": 3.2}, {"member": "q = −1", "note": "[WO₂(C₂H₄NO₂)(OH)₂]⁻ + C₂H₅NO₂ ⇌ [WO₃(C₂H₄NO₂)(C₂H₅NO₂)]⁻ + H₂O.", "ωB97M-V": -1.2, "PBE0-D3(BJ)": -0.5, "r²SCAN-D4": -0.6, "LC-ωPBE-D3(BJ)": -1.1, "CCSD(T)": -0.2}, {"member": "q = −2", "note": "[WO₃(C₂H₄NO₂)(OH)]²⁻ + C₂H₅NO₂ ⇌ [WO₃(C₂H₄NO₂)₂]²⁻ + H₂O.", "ωB97M-V": 3.2, "PBE0-D3(BJ)": 3.5, "r²SCAN-D4": 2.3, "LC-ωPBE-D3(BJ)": 3.5, "CCSD(T)": 4.0}], "agreement": {"margin": 0.5, "all methods": {"on_each_member's_sign": {"agree": 2, "disagree": 0, "too_close_to_tell": 1}, "on_each_pair's_order": {"agree": 2, "disagree": 0, "too_close_to_tell": 1}}, "PBE0-D3(BJ) against ωB97M-V": {"on_each_member's_sign": {"agree": 2, "disagree": 0, "too_close_to_tell": 1}, "on_each_pair's_order": {"agree": 2, "disagree": 0, "too_close_to_tell": 1}, "mean_difference": 0.267, "mean_absolute_difference_as_percent_of_the_mean_size": 16.4, "mean_absolute_difference_in_changes_between_members_as_percent_of_their_mean_size": 20.5}, "r²SCAN-D4 against ωB97M-V": {"on_each_member's_sign": {"agree": 3, "disagree": 0}, "on_each_pair's_order": {"agree": 2, "disagree": 0, "too_close_to_tell": 1}, "mean_difference": -0.167, "mean_absolute_difference_as_percent_of_the_mean_size": 23.3, "mean_absolute_difference_in_changes_between_members_as_percent_of_their_mean_size": 34.1}, "LC-ωPBE-D3(BJ) against ωB97M-V": {"on_each_member's_sign": {"agree": 3, "disagree": 0}, "on_each_pair's_order": {"agree": 2, "disagree": 0, "too_close_to_tell": 1}, "mean_difference": 0.233, "mean_absolute_difference_as_percent_of_the_mean_size": 9.6, "mean_absolute_difference_in_changes_between_members_as_percent_of_their_mean_size": 4.5}, "CCSD(T) against ωB97M-V": {"on_each_member's_sign": {"agree": 2, "disagree": 0, "too_close_to_tell": 1}, "on_each_pair's_order": {"agree": 2, "disagree": 0, "too_close_to_tell": 1}, "mean_difference": 0.7, "mean_absolute_difference_as_percent_of_the_mean_size": 28.8, "mean_absolute_difference_in_changes_between_members_as_percent_of_their_mean_size": 15.9}}}, {"quantity": "the product's shortest bond from the centre to that ligand, in Å", "methods_and_checks": ["B3LYP-D4 in C-PCM water, with no outer waters. Each species' form was chosen by ωB97M-V, allowing for outer waters, and so needn't be its lowest without them, or in another method."], "members": [{"member": "q = 0", "note": "In [WO₂(C₂H₄NO₂)(C₂H₅NO₂)(OH)].", "B3LYP-D4": 2.048}, {"member": "q = −1", "note": "In [WO₃(C₂H₄NO₂)(C₂H₅NO₂)]⁻.", "B3LYP-D4": 2.152}, {"member": "q = −2", "note": "In [WO₃(C₂H₄NO₂)₂]²⁻.", "B3LYP-D4": 2.186}]}]}